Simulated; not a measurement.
{"formula": "CuAuTeSe3", "space_group": "P2_1/m", "property": "electric field gradients and quadrupole couplings", "method": {"name": "r²SCAN", "program": "dft", "known_error": "These runs use's own PAW data, which differ from the ground state's."}, "notes": ["The gradients are for atoms at rest. Vzz is the tensor's principal value of largest size. A coupling is the size of eQVzz/h, for the isotope's tabulated quadrupole moment Q (Stone, IAEA, INDC(NDS)-0833, 2021). A site's number counts its element's sites in the structure's order.", "Spin–orbit coupling is left out, which can move the gradients at and beside Au and Te. In our tests it moved some heavy elements' by next to nothing, and Bi's in Bi₂Se₃ by over half.", "The remaining notes are on the crystal's structure and ground state.", "The ground state's two gaps alone don't show whether spin–orbit coupling has inverted the bands.", "r²SCAN puts Cu's and Ag's filled d levels too high, so such a compound's gap is typically 0.6 to 1.1 eV too narrow, and can close."], "caution": "Some of these results are doubtful; see the notes after them.", "values": {"sites": {"Cu": {"Vzz_1e21_V_per_m2": -1.23, "asymmetry": 0.29, "isotope": "63Cu", "quadrupole_coupling_size_MHz": 6.55, "highest_NQR_line_MHz": 3.32}, "Au": {"Vzz_1e21_V_per_m2": 22.9, "asymmetry": 0.11, "Vzz_axis": "at 88° to its shortest bond (to Se)", "isotope": "197Au", "quadrupole_coupling_size_MHz": 302, "highest_NQR_line_MHz": 152}, "Te": {"Vzz_1e21_V_per_m2": -45.2, "asymmetry": 0.22}, "Se1": {"Vzz_1e21_V_per_m2": -50.0, "asymmetry": 0.34}, "Se2": {"Vzz_1e21_V_per_m2": 40.9, "asymmetry": 0.83}}}, "structure": {"cell": {"a": 4.752, "b": 7.524, "c": 8.282, "beta": 96.91}, "sites": [["Cu", "2e", 0.4282, 0.25, 0.3453], ["Au", "2a", 0, 0, 0], ["Te", "2e", 0.6301, 0.25, 0.069], ["Se", "2e", 0.5705, 0.25, 0.6304], ["Se", "4f", 0.106, 0.5036, 0.3043]], "relaxed_in": "r²SCAN", "starting_structure": "a calculated one, made by putting other elements into a structure from the Materials Project or the Crystallography Open Database and relaxing it with the learned potential PET-OMat"}, "ground_state": {"method": "r²SCAN", "program": "dft", "energy_above_hull_meV_per_atom": 45, "magnetic_order": "none"}, "notes_on_the_results": {"notes": ["Among the atoms of Au, Vzz lies along 2 different directions.", "By Löwdin's projections in the DFT code, Au's d orbitals hold 9.53 electrons, and dxy + dx²−y² − (dxz + dyz)/2 − dz² is −0.31, with z along the axis of Vzz. These counts move charge from anions to cations, so they compare only between sites with like neighbours, and to about 0.03 electron. A positive imbalance makes Vzz more positive, but uneven p orbitals, which aren't counted, often outweigh it.", "The gradient at Au is less sure than the known error says. Those of linear gold(I) were 11 to 38% too small, and those of square-planar gold(III) up to 1.9 mm/s off, most of all where the measured one is near zero.", "At Cu, Te, Se1 and Se2, a coarser mesh of k-points may change the gradient by up to a quarter, or by 0.04 × 10²¹ V/m² where it is small.", "Where the asymmetry is near 1, Vzz's sign and axis say little."]}, "run_times": {"this_property": ["r²SCAN single point with electric field gradients (12 atoms, 672 k-points): 63 s on 16 vCPUs (Intel Xeon).", "r²SCAN single point with electric field gradients on a coarser k-mesh as a check (12 atoms, 300 k-points): 67 s on 4 vCPUs (Intel Xeon).", "r²SCAN single point (12 atoms, 300 k-points): 24 s on 16 vCPUs (AMD EPYC).", "Together these used 28 vCPU-minutes."]}}